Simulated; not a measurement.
{"material": "amorphous SiO₂/largely crystalline HfO₂ with an oxide layer of 75% Y and 25% Ta", "family": "dipole layers between amorphous silica and largely crystalline hafnia", "design": {"dopant": "Y", "codopant": "Ta", "share": 25}, "added_cations_1e14_per_cm2": {"Ta": 1.81, "Y": 5.44}, "method": "Learned potentials made this structure. NEP89 quenched the two films, and PET-MAD relaxed them, and then, with every mass set to 25 u, melted the middle of the stack at 5000 K, held it at 3200 K for 4.5 ps, cooled it to 1400 K in 9 ps and then to 100 K, and relaxed it. r²SCAN at 500 eV (PAW, Γ point, dipole correction) then relaxed it for up to 12 steps, towards 0.12 eV/Å. Atoms tagged 0 stayed where the potentials put them, and those tagged 2 moved as one body. The undoped stacks' and crystalline oxides' values were calculated beforehand in the DFT code, with the same PAW files. A threshold shift is the vacuum step of a blank, which is the same stack with a layer of HfO₂, less this stack's.", "check_against_measurements": "This method missed its check: for six elements, differences between mean shifts were 0.32 V off, where 0.25 was allowed and predicting no change gives 0.44. That supports a large change's direction, and not its size. The other quantities are unchecked. Measured with Y alone, in other stacks: −0.14 V for 0.1 nm of its oxide, and −0.22 V for 0.7 nm (Zheng et al., IEEE Transactions on Electron Devices, 2022).", "limits": "There is no silicon channel, gate metal or fixed charge, and the layer was put at the interface by hand. The potentials have no explicit long-range electrostatics. PET-MAD's energies favour large dipoles more than r²SCAN's do, so it probably exaggerates differences between layers. The slab's free faces can set its gap. The melt's height is fixed by an assumed volume for each oxide, which the added thickness mostly repeats.", "note": "This is one small glass. Its step scatters from glass to glass by 0.6 to 1.2 V, depending on the layer, so only the mean of many is a prediction. A state's shares are as the DFT code divides it among the atoms, and another division would give other shares.", "zero_of_the_shifts": "The blank only adds HfO₂ to HfO₂, which should shift nothing, yet its vacuum step lies 0.26 ± 0.05 V from that of the stack with no layer, for an unknown cause. So the zero of these shifts is unsure by about that much, and those from the blank were mostly more negative than the measured ones. This layer's mean shift is negative from the blank and positive from the stack with no layer, so the calculation doesn't show which way it moves a threshold.", "threshold_shift_of_all_cells_V": {"mean": -0.205, "standard_error": 0.072, "cells": 128, "mean_from_the_stack_with_no_layer": 0.06}, "r2SCAN": {"vacuum_step_hafnia_less_silica_eV": -1.647, "slab_gap_eV": 4.303, "highest_filled_state_shares": {"Si": 0.02, "O": 0.96, "Hf": 0.0, "Y": 0.02, "Ta": 0.0}, "lowest_empty_state_shares": {"Si": 0.0, "O": 0.41, "Hf": 0.59, "Y": 0.0, "Ta": 0.0}, "threshold_shift_V": 0.031, "largest_force_left_eV_per_angstrom": 0.166, "dopants": {"Ta": {"effective_coordination_number": 4.25, "oxygen_bond_angstrom": 1.911, "share_of_its_oxygens_on_Si": 0.7, "share_of_its_oxygens_on_Hf": 0.1}, "Y": {"effective_coordination_number": 5.21, "oxygen_bond_angstrom": 2.266, "share_of_its_oxygens_on_Si": 0.35, "share_of_its_oxygens_on_Hf": 0.65}}, "Si_O_Si_bridges": 41, "oxygens_on_one_Si": 14, "O_O_bonds": 0}, "structure_from_the_learned_potentials": {"cell_angstrom": [10.5, 10.5, 29.0], "elements": "Si O Si O O O O O O Si O O O O Si Si O Si O Si O O O O Si O Si Si O O Si O O Si Si Si O O O Si O Si O O O Si Si Si Si O O O O O O O O O O O Si Si O O Si O O Si O O O O Hf O O O O O O O O O O O Hf Hf Hf O Hf O O O O O Hf Hf O O Hf O Hf O O O Hf O O O O Hf Hf O O Hf O O O O Hf Hf O O Hf Hf O O Hf O O Hf O O O Hf Hf O O O Hf O Hf O Hf O O Y O O O Y Ta O O Y Ta Y O O Y O O O O Y O O", "tags": "1110101011001010111000011000011000001001101011011110011011100010000111001111212221121112122211122121222212112221222121112112111221111221122122221111111111111111111111", "positions_angstrom": [[6.388, 9.566, 10.736], [10.321, 1.175, 10.26], [0.882, 1.796, 14.251], [9.895, 1.526, 6.018], [6.298, 4.173, 12.169], [2.95, 8.216, 5.295], [1.597, 3.307, 14.799], [3.954, 6.67, 8.72], [8.155, 1.93, 11.867], [9.648, 1.238, 11.776], [7.539, 0.433, 5.249], [5.524, 9.154, 5.22], [10.132, 1.771, 15.253], [8.316, 4.594, 7.661], [8.227, 9.192, 12.912], [4.426, 3.384, 8.543], [4.059, 2.187, 12.365], [7.199, 4.619, 8.807], [2.101, 2.357, 10.319], [0.412, 2.685, 6.56], [1.203, 8.597, 7.207], [1.874, 0.763, 8.185], [1.94, 2.366, 6.144], [6.929, 5.895, 9.853], [8.511, 6.41, 13.515], [10.326, 4.081, 5.995], [7.068, 9.426, 5.69], [8.041, 10.284, 8.29], [0.317, 2.795, 8.189], [5.286, 8.745, 9.913], [3.304, 3.048, 11.189], [9.375, 7.399, 7.241], [2.1, 6.208, 6.79], [9.219, 7.242, 5.623], [4.06, 9.236, 5.95], [2.875, 1.327, 6.995], [2.896, 4.538, 11.612], [3.12, 4.274, 8.215], [8.546, 5.795, 5.298], [7.319, 4.931, 11.148], [9.121, 7.919, 13.43], [1.636, 7.568, 6.017], [7.092, 6.653, 14.354], [5.764, 4.244, 8.19], [7.743, 3.716, 10.079], [3.161, 3.704, 15.209], [8.265, 1.59, 6.126], [4.068, 8.266, 8.974], [1.458, 7.532, 10.156], [4.588, 3.03, 10.118], [7.549, 10.185, 9.781], [0.289, 7.352, 5.09], [3.415, 0.221, 5.951], [9.458, 5.588, 14.504], [2.659, 8.581, 9.727], [9.588, 9.929, 7.954], [8.379, 5.701, 12.077], [5.795, 0.356, 11.529], [9.323, 10.251, 12.368], [7.849, 1.303, 7.705], [10.303, 8.498, 8.004], [2.657, 5.803, 8.264], [1.51, 6.115, 9.33], [7.112, 9.356, 7.322], [8.732, 4.411, 6.117], [4.313, 8.902, 7.501], [8.168, 8.371, 5.089], [1.015, 1.75, 9.267], [2.032, 0.698, 14.272], [0.068, 8.183, 9.585], [4.19, 2.051, 7.641], [7.878, 3.098, 5.624], [4.119, 10.062, 18.1], [9.697, 0.697, 18.229], [0.708, 5.985, 20.227], [4.18, 0.611, 20.127], [0.741, 4.21, 23.91], [4.242, 3.141, 20.07], [4.243, 4.21, 23.91], [0.742, 9.459, 23.911], [9.494, 1.8, 21.901], [5.893, 3.374, 18.183], [0.801, 0.627, 20.237], [7.742, 9.458, 23.91], [6.064, 8.421, 15.292], [4.21, 4.54, 18.604], [6.051, 7.153, 19.829], [4.244, 9.458, 23.91], [2.608, 7.429, 19.786], [5.993, 9.776, 22.091], [5.991, 1.802, 21.901], [9.494, 9.775, 22.09], [5.925, 5.895, 18.286], [0.837, 8.503, 20.017], [0.757, 4.698, 18.644], [2.492, 8.308, 23.481], [4.239, 7.018, 23.848], [2.562, 6.017, 18.434], [9.494, 3.059, 23.483], [5.929, 0.502, 18.2], [4.243, 5.643, 22.38], [7.745, 4.209, 23.911], [7.745, 7.017, 23.851], [4.244, 1.768, 23.857], [9.531, 7.393, 19.812], [2.492, 4.527, 22.092], [4.467, 8.44, 19.355], [4.818, 6.944, 15.792], [9.494, 4.523, 22.088], [5.993, 3.058, 23.484], [9.494, 8.307, 23.482], [4.668, 9.76, 16.038], [0.743, 7.017, 23.854], [4.244, 0.396, 22.385], [2.487, 7.054, 21.897], [4.251, 5.959, 20.275], [0.744, 1.768, 23.856], [7.358, 8.335, 16.727], [7.628, 4.584, 18.51], [0.798, 9.927, 18.55], [2.495, 1.806, 21.902], [7.737, 3.105, 19.896], [9.496, 2.042, 19.757], [2.493, 3.06, 23.485], [2.402, 3.493, 18.364], [2.444, 0.706, 18.169], [2.466, 2.041, 19.806], [5.994, 4.526, 22.092], [5.994, 7.051, 21.899], [5.974, 1.911, 19.73], [7.699, 8.36, 19.702], [9.247, 6.022, 18.417], [7.76, 0.647, 20.202], [7.744, 0.393, 22.383], [0.742, 5.645, 22.381], [0.673, 3.162, 20.1], [7.655, 5.838, 20.286], [7.743, 1.767, 23.853], [0.744, 0.396, 22.384], [2.39, 8.642, 17.879], [7.745, 5.642, 22.381], [9.496, 7.051, 21.899], [5.993, 8.308, 23.48], [2.494, 9.779, 22.093], [0.577, 5.462, 16.723], [7.9, 9.949, 18.218], [3.64, 4.696, 16.482], [7.236, 8.626, 11.74], [9.572, 3.49, 18.1], [9.824, 3.807, 15.807], [2.89, 6.146, 12.828], [0.246, 1.984, 12.731], [7.193, 9.613, 14.094], [2.655, 6.794, 16.328], [6.26, 2.176, 12.146], [4.152, 0.792, 14.255], [4.325, 7.187, 12.847], [1.949, 6.6, 14.375], [9.119, 6.866, 16.411], [3.847, 4.642, 14.052], [6.213, 1.902, 13.886], [7.794, 4.833, 16.453], [4.027, 2.404, 15.531], [5.75, 5.096, 15.261], [1.621, 7.146, 11.694], [9.836, 8.546, 17.943]]}, "structure_after_r2SCAN": {"cell_angstrom": [10.5, 10.5, 29.0], "elements": "Si O Si O O O O O O Si O O O O Si Si O Si O Si O O O O Si O Si Si O O Si O O Si Si Si O O O Si O Si O O O Si Si Si Si O O O O O O O O O O O Si Si O O Si O O Si O O O O Hf O O O O O O O O O O O Hf Hf Hf O Hf O O O O O Hf Hf O O Hf O Hf O O O Hf O O O O Hf Hf O O Hf O O O O Hf Hf O O Hf Hf O O Hf O O Hf O O O Hf Hf O O O Hf O Hf O Hf O O Y O O O Y Ta O O Y Ta Y O O Y O O O O Y O O", "tags": "1110101011001010111000011000011000001001101011011110011011100010000111001111212221121112122211122121222212112221222121112112111221111221122122221111111111111111111111", "positions_angstrom": [[6.379, 9.511, 10.72], [10.309, 1.04, 10.23], [0.96, 1.42, 14.136], [9.895, 1.526, 6.018], [6.279, 4.108, 12.08], [2.95, 8.216, 5.295], [1.632, 2.946, 14.578], [3.954, 6.67, 8.72], [8.151, 1.828, 11.78], [9.582, 1.025, 11.734], [7.539, 0.433, 5.249], [5.524, 9.154, 5.22], [10.297, 1.333, 15.236], [8.316, 4.594, 7.661], [8.023, 9.003, 12.934], [4.426, 3.384, 8.543], [4.063, 2.113, 12.315], [7.201, 4.591, 8.787], [2.05, 2.357, 10.341], [0.412, 2.685, 6.56], [1.203, 8.597, 7.207], [1.874, 0.763, 8.185], [1.94, 2.366, 6.144], [6.941, 5.853, 9.839], [8.375, 6.155, 13.506], [10.326, 4.081, 5.995], [7.068, 9.426, 5.69], [8.041, 10.284, 8.29], [0.317, 2.795, 8.189], [5.243, 8.74, 9.909], [3.298, 3.007, 11.179], [9.375, 7.399, 7.241], [2.1, 6.208, 6.79], [9.219, 7.242, 5.623], [4.06, 9.236, 5.95], [2.875, 1.327, 6.995], [2.948, 4.527, 11.606], [3.12, 4.274, 8.215], [8.546, 5.795, 5.298], [7.331, 4.85, 11.092], [8.859, 7.722, 13.549], [1.636, 7.568, 6.017], [6.911, 6.178, 14.286], [5.764, 4.244, 8.19], [7.741, 3.645, 10.021], [3.155, 3.338, 15.016], [8.265, 1.59, 6.126], [4.05, 8.267, 8.951], [1.486, 7.538, 10.145], [4.568, 3.0, 10.102], [7.523, 10.175, 9.779], [0.289, 7.352, 5.09], [3.415, 0.221, 5.951], [9.349, 5.32, 14.467], [2.636, 8.612, 9.668], [9.588, 9.929, 7.954], [8.425, 5.573, 12.009], [5.777, 0.248, 11.598], [9.135, 10.076, 12.394], [7.849, 1.303, 7.705], [10.303, 8.498, 8.004], [2.657, 5.803, 8.264], [1.519, 6.112, 9.344], [7.112, 9.356, 7.322], [8.732, 4.411, 6.117], [4.313, 8.902, 7.501], [8.168, 8.371, 5.089], [0.989, 1.719, 9.268], [2.152, 0.372, 14.007], [0.078, 8.169, 9.592], [4.19, 2.051, 7.641], [7.878, 3.098, 5.624], [3.938, 9.459, 17.917], [9.511, 0.098, 18.09], [0.514, 5.392, 20.104], [3.993, 0.009, 20.002], [0.556, 3.61, 23.769], [4.076, 2.534, 19.956], [4.058, 3.61, 23.769], [0.557, 8.859, 23.77], [9.309, 1.201, 21.76], [5.74, 2.796, 18.064], [0.615, 0.027, 20.099], [7.557, 8.858, 23.769], [5.666, 7.908, 15.011], [4.038, 3.944, 18.516], [5.874, 6.553, 19.67], [4.059, 8.859, 23.769], [2.438, 6.856, 19.663], [5.808, 9.176, 21.95], [5.806, 1.203, 21.76], [9.309, 9.176, 21.949], [5.791, 5.295, 18.103], [0.654, 7.917, 19.884], [0.591, 4.093, 18.53], [2.307, 7.708, 23.34], [4.054, 6.419, 23.707], [2.379, 5.42, 18.36], [9.308, 2.459, 23.342], [5.724, -0.076, 18.069], [4.058, 5.044, 22.239], [7.56, 3.609, 23.77], [7.56, 6.417, 23.71], [4.059, 1.169, 23.716], [9.362, 6.81, 19.684], [2.307, 3.928, 21.951], [4.299, 7.835, 19.197], [4.631, 6.5, 15.958], [9.309, 3.923, 21.947], [5.808, 2.458, 23.343], [9.309, 7.708, 23.341], [4.43, 9.32, 15.87], [0.558, 6.417, 23.714], [4.059, -0.203, 22.244], [2.302, 6.454, 21.756], [4.101, 5.362, 20.138], [0.559, 1.168, 23.715], [7.092, 7.873, 16.484], [7.51, 3.977, 18.415], [0.608, 9.345, 18.416], [2.31, 1.206, 21.761], [7.572, 2.502, 19.788], [9.32, 1.435, 19.613], [2.308, 2.46, 23.344], [2.249, 2.894, 18.257], [2.268, 0.102, 18.036], [2.302, 1.43, 19.669], [5.809, 3.926, 21.951], [5.809, 6.452, 21.758], [5.802, 1.307, 19.593], [7.509, 7.745, 19.506], [9.102, 5.44, 18.292], [7.572, 0.044, 20.06], [7.559, -0.206, 22.242], [0.557, 5.046, 22.24], [0.497, 2.556, 19.968], [7.469, 5.23, 20.145], [7.558, 1.167, 23.712], [0.559, -0.204, 22.243], [2.199, 8.035, 17.757], [7.56, 5.043, 22.24], [9.311, 6.451, 21.758], [5.808, 7.709, 23.339], [2.309, 9.18, 21.952], [0.511, 4.836, 16.609], [7.684, 9.365, 18.029], [3.506, 4.17, 16.432], [7.185, 8.455, 11.639], [9.392, 2.905, 17.974], [9.718, 3.371, 15.632], [2.951, 6.089, 12.863], [0.193, 1.702, 12.704], [6.832, 9.362, 13.996], [2.438, 6.224, 16.27], [6.272, 2.132, 12.093], [4.278, 0.434, 14.015], [4.353, 7.232, 13.312], [1.78, 6.295, 14.237], [8.78, 6.437, 16.352], [3.805, 4.494, 14.045], [6.299, 1.903, 13.835], [7.692, 4.293, 16.349], [4.116, 2.094, 15.254], [5.661, 4.633, 15.5], [1.83, 7.174, 11.676], [9.638, 7.971, 17.816]]}, "run_times": ["melt and quench of 2 cells with the learned potential PET-MAD, 64 runs (166 atoms): 3,038 to 5,411 s each on 4 vCPUs (AMD EPYC).", "r²SCAN relaxation, 128 runs (166 atoms): 117 to 782 s each on 16 vCPUs (AMD EPYC, Intel Xeon).", "HSE06 single point, 4 runs (166 atoms): 373 to 841 s each on 16 vCPUs (AMD EPYC, Intel Xeon)."]}